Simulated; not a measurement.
{"material": "amorphous SiO₂/largely crystalline HfO₂ with an oxide layer of U", "family": "dipole layers between amorphous silica and largely crystalline hafnia", "design": {"dopant": "U", "codopant": null, "share": 50}, "added_cations_1e14_per_cm2": {"U": 7.26}, "method": "Learned potentials made this structure. NEP89 quenched the two films, and PET-MAD relaxed them, and then, with every mass set to 25 u, melted the middle of the stack at 5000 K, held it at 3200 K for 4.5 ps, cooled it to 1400 K in 9 ps and then to 100 K, and relaxed it. r²SCAN at 500 eV (PAW, Γ point, dipole correction) then relaxed it for up to 12 steps, towards 0.12 eV/Å. Atoms tagged 0 stayed where the potentials put them, and those tagged 2 moved as one body. The undoped stacks' and crystalline oxides' values were calculated beforehand in the DFT code, with the same PAW files. A threshold shift is the vacuum step of a blank, which is the same stack with a layer of HfO₂, less this stack's.", "check_against_measurements": "This method missed its check: for six elements, differences between mean shifts were 0.32 V off, where 0.25 was allowed and predicting no change gives 0.44. That supports a large change's direction, and not its size. The other quantities are unchecked. No measured shift was compared for U.", "limits": "There is no silicon channel, gate metal or fixed charge, and the layer was put at the interface by hand. The potentials have no explicit long-range electrostatics. PET-MAD's energies favour large dipoles more than r²SCAN's do, so it probably exaggerates differences between layers. The slab's free faces can set its gap. The melt's height is fixed by an assumed volume for each oxide, which the added thickness mostly repeats.", "note": "This is one small glass. Its step scatters from glass to glass by 0.6 to 1.2 V, depending on the layer, so only the mean of many is a prediction. A state's shares are as the DFT code divides it among the atoms, and another division would give other shares.", "zero_of_the_shifts": "The blank only adds HfO₂ to HfO₂, which should shift nothing, yet its vacuum step lies 0.26 ± 0.05 V from that of the stack with no layer, for an unknown cause. So the zero of these shifts is unsure by about that much, and those from the blank were mostly more negative than the measured ones.", "threshold_shift_of_all_cells_V": {"mean": -0.264, "standard_error": 0.067, "cells": 119, "mean_from_the_stack_with_no_layer": -0.005}, "r2SCAN": {"vacuum_step_hafnia_less_silica_eV": -1.643, "slab_gap_eV": 1.73, "highest_filled_state_shares": {"O": 0.75, "Si": 0.02, "Hf": 0.0, "U": 0.22}, "lowest_empty_state_shares": {"O": 0.09, "Si": 0.0, "Hf": 0.0, "U": 0.91}, "threshold_shift_V": -0.36, "largest_force_left_eV_per_angstrom": 0.076, "dopants": {"U": {"effective_coordination_number": 3.91, "oxygen_bond_angstrom": 1.974, "share_of_its_oxygens_on_Si": 0.18, "share_of_its_oxygens_on_Hf": 0.45}}, "Si_O_Si_bridges": 43, "oxygens_on_one_Si": 11, "O_O_bonds": 0}, "structure_from_the_learned_potentials": {"cell_angstrom": [10.5, 10.5, 31.0], "elements": "O O Si O Si Si Si O O O O Si O O O O O O O Si O Si O Si O Si Si O O Si O Si O O O O O Si O O Si O Si Si O O Si O O O O Si Si O O O Si O Si O O O O O O O O Si O Si Si O Hf O O Hf O Hf O O Hf O Hf O O O O O Hf Hf O O Hf O O O O Hf O O Hf O O O O O O O Hf Hf O O O O Hf O Hf O Hf Hf O O Hf Hf Hf O O Hf O O Hf O Hf O O O O Hf O Hf O O O O O O U O O O O O U O O O O O U O O O O U O O U O U O U U O O O O", "tags": "01110001101101101001010101101101101111000100010111111011000110001001110122111111122221211221121121211211112212212122222112221121222221112211212111111111111111111111111111111111", "positions_angstrom": [[1.367, 3.552, 9.069], [1.09, 4.579, 11.374], [6.849, 4.91, 9.598], [5.837, 2.265, 17.23], [2.68, 0.043, 7.274], [1.785, 3.06, 7.573], [7.221, 2.867, 5.958], [1.838, 0.574, 13.689], [8.822, 8.834, 10.916], [1.906, 1.447, 7.506], [6.291, 9.631, 11.392], [2.162, 1.845, 14.654], [5.672, 4.278, 8.661], [9.503, 7.629, 14.507], [4.791, 2.244, 19.874], [3.459, 10.0, 8.62], [6.334, 4.635, 20.08], [0.466, 3.497, 6.648], [2.461, 7.602, 8.6], [9.519, 8.527, 19.046], [6.526, 1.433, 5.557], [0.58, 7.306, 14.431], [8.234, 2.994, 7.31], [7.644, 9.893, 10.579], [9.153, 5.465, 6.58], [5.464, 5.082, 12.129], [9.343, 1.582, 11.744], [6.089, 9.77, 6.791], [2.789, 1.278, 16.064], [4.711, 9.821, 11.74], [8.081, 5.749, 8.899], [10.432, 8.644, 10.792], [10.478, 2.188, 10.798], [5.876, 3.805, 6.171], [3.264, 2.599, 13.711], [0.208, 7.04, 10.723], [5.978, 5.743, 10.702], [1.246, 3.177, 10.615], [10.291, 7.312, 7.893], [7.688, 7.738, 7.369], [4.943, 3.433, 7.482], [8.218, 0.874, 10.862], [8.811, 6.591, 7.701], [9.366, 3.856, 6.428], [3.839, 0.305, 6.127], [3.886, 8.803, 10.732], [5.399, 0.698, 6.523], [2.53, 2.404, 11.139], [9.221, 5.349, 12.103], [3.199, 6.716, 20.227], [4.697, 6.18, 12.973], [0.229, 5.852, 11.818], [8.118, 4.184, 12.052], [5.242, 8.067, 8.581], [7.666, 3.832, 10.523], [9.373, 8.129, 17.53], [3.756, 8.474, 9.152], [8.5, 3.417, 5.039], [6.584, 8.789, 7.958], [4.452, 0.937, 11.808], [1.051, 6.311, 15.651], [1.533, 9.385, 6.978], [3.312, 3.668, 7.271], [7.314, 9.8, 9.007], [8.478, 1.04, 17.07], [0.505, 9.265, 9.371], [5.182, 1.82, 7.713], [0.6, 10.042, 13.571], [8.71, 2.787, 12.646], [3.77, 2.376, 12.17], [1.046, 8.33, 8.157], [0.642, 9.265, 12.095], [8.335, 9.598, 24.427], [4.837, 0.534, 25.954], [8.624, 9.471, 22.252], [1.401, 0.265, 20.466], [2.078, 1.51, 18.887], [6.694, 2.833, 19.244], [4.411, 0.139, 18.15], [5.485, 6.822, 21.506], [9.88, 3.206, 21.7], [10.082, 5.466, 24.146], [1.33, 4.347, 24.431], [3.085, 0.21, 24.143], [3.083, 5.457, 24.136], [10.321, 1.262, 21.316], [10.085, 0.215, 24.135], [4.684, 4.428, 17.974], [1.268, 5.566, 20.183], [6.585, 6.933, 25.528], [1.333, 0.532, 25.955], [8.992, 5.593, 16.364], [6.655, 8.504, 21.602], [1.33, 2.974, 25.905], [4.843, 4.204, 22.331], [3.976, 7.769, 17.759], [4.83, 2.976, 25.909], [4.757, 0.051, 20.241], [3.082, 2.932, 23.949], [8.2, 2.386, 20.499], [6.624, 5.236, 21.873], [8.332, 5.786, 25.961], [6.884, 0.694, 19.054], [1.373, 3.902, 22.243], [6.973, 8.948, 16.665], [1.245, 9.366, 22.151], [10.083, 8.189, 23.948], [6.584, 8.187, 23.944], [8.269, 7.422, 16.009], [10.084, 6.936, 25.533], [4.834, 5.784, 25.95], [2.92, 9.431, 20.196], [10.085, 2.939, 23.947], [1.232, 6.763, 21.954], [3.085, 6.931, 25.524], [3.084, 8.183, 23.94], [10.085, 1.682, 25.529], [6.586, 0.214, 24.137], [6.585, 1.68, 25.533], [3.217, 3.146, 21.74], [1.115, 5.706, 18.244], [8.335, 0.532, 25.955], [1.334, 9.597, 24.426], [3.084, 1.68, 25.533], [9.889, 7.752, 21.928], [10.401, 7.482, 19.95], [8.333, 8.228, 25.901], [2.906, 8.138, 21.772], [4.833, 8.225, 25.898], [8.336, 2.974, 25.903], [4.833, 4.342, 24.43], [6.585, 5.462, 24.139], [8.334, 4.349, 24.433], [4.711, 9.846, 15.71], [7.562, 4.049, 17.833], [8.329, 4.255, 22.401], [1.336, 8.226, 25.899], [4.835, 9.596, 24.427], [4.638, 9.272, 22.244], [8.432, 0.339, 20.559], [1.336, 5.785, 25.957], [0.741, 2.659, 14.915], [6.579, 2.935, 23.952], [5.516, 8.686, 19.835], [6.533, 6.599, 18.235], [9.843, 0.636, 12.959], [3.108, 9.551, 16.656], [10.16, 10.024, 19.454], [6.92, 8.158, 13.902], [10.194, 10.461, 15.123], [6.853, 4.66, 12.918], [4.366, 9.216, 13.171], [3.396, 2.794, 18.143], [8.09, 6.868, 21.908], [7.195, 0.774, 15.014], [2.404, 3.783, 16.83], [8.122, 8.77, 19.893], [2.691, 4.016, 19.969], [6.461, 4.318, 16.319], [3.595, 7.522, 15.221], [10.225, 3.202, 17.451], [0.927, 6.426, 13.134], [5.193, 4.066, 15.109], [6.54, 0.317, 16.917], [1.578, 9.336, 17.528], [1.299, 8.755, 14.463], [4.932, 6.667, 19.104], [3.008, 1.212, 21.404], [0.359, 4.692, 16.625], [4.699, 3.667, 11.837], [5.222, 7.743, 14.398], [9.189, 1.609, 15.158], [10.156, 4.496, 20.297], [8.306, 3.266, 15.25], [6.511, 6.345, 15.65], [6.544, 0.081, 21.355]]}, "structure_after_r2SCAN": {"cell_angstrom": [10.5, 10.5, 31.0], "elements": "O O Si O Si Si Si O O O O Si O O O O O O O Si O Si O Si O Si Si O O Si O Si O O O O O Si O O Si O Si Si O O Si O O O O Si Si O O O Si O Si O O O O O O O O Si O Si Si O Hf O O Hf O Hf O O Hf O Hf O O O O O Hf Hf O O Hf O O O O Hf O O Hf O O O O O O O Hf Hf O O O O Hf O Hf O Hf Hf O O Hf Hf Hf O O Hf O O Hf O Hf O O O O Hf O Hf O O O O O O U O O O O O U O O O O O U O O O O U O O U O U O U U O O O O", "tags": "01110001101101101001010101101101101111000100010111111011000110001001110122111111122221211221121121211211112212212122222112221121222221112211212111111111111111111111111111111111", "positions_angstrom": [[1.367, 3.552, 9.069], [1.174, 4.519, 11.379], [6.864, 4.881, 9.603], [5.857, 2.023, 17.302], [2.68, 0.043, 7.274], [1.785, 3.06, 7.573], [7.221, 2.867, 5.958], [1.85, 0.295, 13.926], [8.834, 8.758, 10.883], [1.906, 1.447, 7.506], [6.325, 9.565, 11.417], [2.148, 1.641, 14.78], [5.672, 4.278, 8.661], [9.493, 7.277, 14.567], [4.61, 1.86, 19.912], [3.459, 10.0, 8.62], [6.038, 4.288, 20.309], [0.466, 3.497, 6.648], [2.461, 7.602, 8.6], [9.273, 8.22, 19.19], [6.526, 1.433, 5.557], [0.578, 7.048, 14.491], [8.234, 2.994, 7.31], [7.663, 9.838, 10.577], [9.153, 5.465, 6.58], [5.502, 4.95, 12.175], [9.407, 1.539, 11.731], [6.089, 9.77, 6.791], [2.813, 1.164, 16.208], [4.745, 9.715, 11.784], [8.081, 5.749, 8.899], [10.445, 8.572, 10.783], [10.501, 2.175, 10.763], [5.876, 3.805, 6.171], [3.173, 2.427, 13.776], [0.25, 6.972, 10.708], [5.967, 5.638, 10.746], [1.296, 3.127, 10.604], [10.291, 7.312, 7.893], [7.688, 7.738, 7.369], [4.943, 3.433, 7.482], [8.269, 0.798, 10.897], [8.811, 6.591, 7.701], [9.366, 3.856, 6.428], [3.839, 0.305, 6.127], [3.887, 8.777, 10.738], [5.399, 0.698, 6.523], [2.561, 2.325, 11.154], [9.289, 5.268, 12.09], [2.827, 6.488, 20.392], [4.738, 6.035, 13.05], [0.294, 5.782, 11.804], [8.169, 4.123, 12.036], [5.242, 8.067, 8.581], [7.704, 3.794, 10.505], [9.211, 7.877, 17.653], [3.756, 8.474, 9.152], [8.5, 3.417, 5.039], [6.584, 8.789, 7.958], [4.44, 0.816, 11.927], [0.962, 5.97, 15.681], [1.533, 9.385, 6.978], [3.312, 3.668, 7.271], [7.314, 9.8, 9.007], [8.572, 0.764, 16.923], [0.505, 9.265, 9.371], [5.182, 1.82, 7.713], [0.58, 9.821, 13.646], [8.74, 2.719, 12.653], [3.755, 2.259, 12.247], [1.046, 8.33, 8.157], [0.617, 9.109, 12.154], [7.964, 9.305, 24.615], [4.466, 0.24, 26.142], [8.239, 9.22, 22.438], [1.112, 0.036, 20.572], [1.862, 1.245, 19.008], [6.51, 2.559, 19.439], [4.234, -0.168, 18.281], [5.175, 6.536, 21.577], [9.533, 2.935, 21.905], [9.712, 5.173, 24.333], [0.96, 4.054, 24.619], [2.714, -0.083, 24.33], [2.713, 5.164, 24.324], [10.057, 1.013, 21.436], [9.714, -0.078, 24.322], [4.558, 4.006, 18.109], [0.931, 5.303, 20.316], [6.214, 6.64, 25.715], [0.962, 0.239, 26.143], [8.685, 5.404, 16.517], [6.306, 8.252, 21.763], [0.96, 2.681, 26.093], [4.467, 3.962, 22.516], [3.707, 7.524, 17.906], [4.459, 2.682, 26.097], [4.368, -0.248, 20.387], [2.712, 2.638, 24.137], [7.851, 2.08, 20.847], [6.285, 4.957, 22.074], [7.961, 5.493, 26.149], [7.068, 0.502, 19.018], [1.025, 3.633, 22.439], [6.968, 8.84, 16.85], [0.885, 9.108, 22.319], [9.713, 7.896, 24.136], [6.213, 7.894, 24.132], [8.185, 7.29, 16.017], [9.714, 6.643, 25.721], [4.463, 5.491, 26.138], [2.566, 9.147, 20.368], [9.714, 2.646, 24.135], [0.868, 6.487, 22.132], [2.714, 6.638, 25.712], [2.713, 7.89, 24.128], [9.715, 1.389, 25.717], [6.215, -0.079, 24.325], [6.214, 1.387, 25.72], [2.846, 2.906, 21.948], [0.756, 5.437, 18.35], [7.965, 0.239, 26.143], [0.963, 9.304, 24.614], [2.714, 1.387, 25.721], [9.524, 7.504, 22.089], [10.114, 7.152, 20.105], [7.963, 7.934, 26.088], [2.503, 7.87, 21.969], [4.463, 7.932, 26.086], [7.965, 2.681, 26.09], [4.463, 4.05, 24.618], [6.214, 5.169, 24.327], [7.964, 4.056, 24.62], [4.678, 9.554, 15.828], [7.507, 3.807, 18.164], [7.995, 4.01, 22.59], [0.966, 7.933, 26.087], [4.465, 9.304, 24.614], [4.308, 8.974, 22.405], [8.198, 0.053, 20.716], [0.966, 5.492, 26.144], [0.695, 2.398, 15.073], [6.208, 2.642, 24.139], [5.192, 8.386, 19.957], [6.194, 6.272, 18.48], [9.998, 0.635, 12.928], [3.026, 9.296, 16.732], [9.926, 9.711, 19.607], [6.95, 8.03, 14.194], [9.957, 10.075, 14.957], [6.919, 4.586, 12.926], [4.445, 9.027, 13.197], [3.219, 2.516, 18.288], [7.738, 6.615, 22.11], [7.091, 0.691, 15.012], [2.213, 3.606, 17.066], [7.899, 8.45, 20.078], [2.425, 3.755, 20.131], [6.623, 4.224, 16.535], [3.499, 7.327, 15.296], [10.1, 3.032, 17.66], [0.999, 6.307, 13.138], [5.496, 3.884, 15.212], [6.51, 0.169, 16.963], [1.463, 9.195, 17.557], [1.264, 8.512, 14.559], [4.586, 6.403, 19.315], [2.73, 0.978, 21.527], [0.173, 4.424, 16.694], [4.728, 3.527, 11.965], [5.166, 7.564, 14.499], [9.106, 1.372, 15.062], [9.852, 4.195, 20.484], [8.436, 3.136, 15.39], [6.357, 6.268, 15.9], [6.208, -0.198, 21.323]]}, "run_times": ["melt and quench of 2 cells with the learned potential PET-MAD, 64 runs (176 atoms): 2,322 to 5,152 s each on 4 vCPUs (AMD EPYC, Intel Xeon).", "r²SCAN relaxation, 127 runs (176 atoms): 468 to 9,899 s each on 16 vCPUs (AMD EPYC, Intel Xeon).", "HSE06 single point, 4 runs (176 atoms): 691 to 1,403 s each on 16 vCPUs (AMD EPYC, Intel Xeon)."]}